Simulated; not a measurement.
{"formula": "Ba3Y2O5Cl2", "space_group": "I4/mmm", "property": "band gap", "method": {"name": "HSE06, without phonons or spin–orbit coupling, but for the values that name the coupling", "program": "dft", "known_error": "In our tests on crystals other than halides to which it gave 4 to 6 eV, HSE06 missed 14 measured band gaps by 0.4 eV on average, nearly always too narrow, and 28 edges of absorption by as much, either way."}, "notes": ["Coordinates of k are in the reciprocal axes of the conventional cell."], "structure": {"cell": {"a": 4.421, "c": 24.933}, "sites": [["Ba", "2a", 0, 0, 0], ["Ba", "4e", 0, 0, 0.1617], ["Y", "4e", 0, 0, 0.4145], ["O", "2b", 0, 0, 0.5], ["O", "8g", 0, 0.5, 0.0968], ["Cl", "4e", 0, 0, 0.2947]], "relaxed_in": "r²SCAN", "starting_structure": "a calculated one from the Open Quantum Materials Database"}, "values": {"band_gap_eV": 5.18, "gap_type": "indirect, but nearly direct", "valence_top_at": "zone-boundary point k = (0.5, 0.5, 0.5)", "conduction_bottom_at": "zone-boundary point k = (0, 0, 1)", "least_direct_gap_eV": 5.21, "least_direct_gap_at": "zone-boundary point k = (0, 0, 1)", "band_gap_with_spin_orbit_eV": 5.14}, "ground_state": {"method": "r²SCAN", "program": "dft", "energy_above_hull_meV_per_atom": 0, "band_gap_eV": 4.2, "magnetic_order": "none"}, "notes_on_the_results": {"notes": ["The gap with spin–orbit coupling is HSE06's, less the 0.04 eV that the coupling takes from the gap in r²SCAN on this structure."]}, "run_times": {"this_property": ["HSE06 single point with band energies (12 atoms, 25 k-points, bands at 4 k-points): 13 s on 16 vCPUs (Intel Xeon).", "r²SCAN+SOC single point with band energies (12 atoms, 49 k-points, with a search for the band edges over many further k-points): 13 s on 16 vCPUs (AMD EPYC).", "Together these used 6.9 vCPU-minutes.", "Of these, the runs added for a study of the band edges with spin–orbit coupling (methods run: r²SCAN+SOC) used 3.5 vCPU-minutes.", "A calculation may also rest on runs that weren't added for it."]}}